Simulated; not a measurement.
{"formula": "InGaAsP", "space_group": "R3m", "property": "lattice thermal conductivity", "of": {"temperature_K": 300}, "method": {"name": "the phonons' Boltzmann equation with three-phonon, four-phonon and isotope scattering, and wave-like tunnelling between branches, on forces from r²SCAN+rVV10", "program": "The DFT code, phono3py 4.13 and FourPhonon 1.3, with our own scripts for the force constants", "known_error": "In our test of r²SCAN near 300 K on 44 crystals that are bonded in three dimensions, it lay typically 13% above single crystals' measured values and 50% above polycrystals', and one in ten was off by a factor of 2."}, "notes": ["In and Ga are ordered here on sites with like surroundings, over which a real sample may mix them at random. The conductivity is the ordered model's. Scattering by disorder is left out, so the disordered alloy's may be several times lower, above all where it mixes unlike masses.", "The conductivity is a mean over directions, for the perfect lattice as it is at 0 K, whether or not that survives to this temperature.", "The force constants were fitted to the forces in 150 randomly displaced supercells, with Born charges found by perturbation theory with r²SCAN.", "The strongest bonds set the cubic forces' share, which says little of a loosely held atom.", "The carriers' medians are weighted by the heat that each mode carries, and that of the free path needn't be the product of the other two. These medians follow whichever modes still carry the heat, so more scattering can raise them.", "Branches are counted from the lowest at each wavevector.", "The phonons' mesh has 3,249 wavevectors, and a listed mode's share of the heat is that of all its equivalent wavevectors together. The modes nearest Γ also stand for the longer waves that the mesh misses, so their shares, and those of the lowest frequencies, depend on the mesh.", "The grains' walls are taken to scatter every phonon. The values by axis within one grain have the bulk crystal's tunnelling.", "Wavevectors q are in the reciprocal axes of the conventional cell."], "caution": "The crystal's structure or ground state is in some doubt; see the notes after the results.", "structure": {"cell": {"a": 4.065, "c": 20.116}, "sites": [["In", "3a", 0, 0, 0], ["Ga", "3a", 0, 0, 0.4948], ["As", "3a", 0, 0, 0.6158], ["P", "3a", 0, 0, 0.1266]], "relaxed_in": "r²SCAN+rVV10", "starting_structure": "a calculated one from the Alexandria database"}, "values": {"conductivity_W_per_m_K": 22, "conductivity_by_axis_W_per_m_K": {"a": 23, "b": 23, "c": 20}, "isotopically_pure_conductivity_W_per_m_K": 22, "conductivity_in_100_nm_grains_W_per_m_K": 8.3, "conductivity_by_axis_within_one_100_nm_grain_W_per_m_K": {"a": 9.2, "b": 9.2, "c": 6.3}, "frequency_below_which_heat_is_carried_in_100_nm_grains_cm-1": {"50%": 64, "90%": 132}, "percent_of_heat_by_the_lowest_three_branches_in_100_nm_grains": 62, "lattice_thermal_diffusivity_mm2_per_s": 14, "isochoric_heat_capacity_MJ_per_m3_K": 1.59, "heat_carriers": {"median_free_path_nm": 240, "median_speed_km_per_s": 2.5, "median_lifetime_ps": 110, "percent_of_heat_capacity_that_carries_half_the_heat": 0.99}, "frequency_below_which_heat_is_carried_cm-1": {"50%": 44, "90%": 99}, "percent_of_heat_by_frequency_cm-1": {"0 to 20": 12, "20 to 40": 33, "40 to 60": 27, "60 to 80": 11, "80 to 100": 7, "100 to 120": 4, "120 to 140": 2, "over 140": 3}, "percent_of_heat_by_branch": {"1": 27, "2": 31, "3": 23, "4": 7, "5": 11, "6": 1, "7 to 12": 1}, "modes_that_carry_the_most_heat": [{"branch": 3, "at": "q = (1/19, 0, 0)", "equivalent_wavevectors": 6, "frequency_cm-1": 25, "speed_km_per_s": 4.9, "lifetime_ps": 300, "percent_of_heat": 4.6}, {"branch": 1, "at": "q = (1/19, 0, 0)", "equivalent_wavevectors": 6, "frequency_cm-1": 13, "speed_km_per_s": 2.7, "lifetime_ps": 890, "percent_of_heat": 4.0}, {"branch": 2, "at": "q = (1/19, 0, 0)", "equivalent_wavevectors": 6, "frequency_cm-1": 13, "speed_km_per_s": 2.6, "lifetime_ps": 720, "percent_of_heat": 3.2}, {"branch": 3, "at": "q = (1/19, 0, 1/3)", "equivalent_wavevectors": 6, "frequency_cm-1": 35, "speed_km_per_s": 4.8, "lifetime_ps": 210, "percent_of_heat": 2.9}, {"branch": 3, "at": "q = (0, 0, 1/3)", "equivalent_wavevectors": 2, "frequency_cm-1": 30, "speed_km_per_s": 5.4, "lifetime_ps": 300, "percent_of_heat": 2.3}, {"branch": 3, "at": "q = (1/19, 1/19, 1/3)", "equivalent_wavevectors": 12, "frequency_cm-1": 48, "speed_km_per_s": 4.3, "lifetime_ps": 130, "percent_of_heat": 2.2}, {"branch": 2, "at": "q = (1/19, 1/19, 1/3)", "equivalent_wavevectors": 12, "frequency_cm-1": 29, "speed_km_per_s": 2.6, "lifetime_ps": 300, "percent_of_heat": 1.9}, {"branch": 3, "at": "q = (0, 1/19, 1/3)", "equivalent_wavevectors": 6, "frequency_cm-1": 37, "speed_km_per_s": 4.7, "lifetime_ps": 130, "percent_of_heat": 1.8}], "heat_capacity_weighted_anharmonic_linewidth_percent_of_frequency": 1.0, "cubic_forces_at_classical_thermal_displacements_percent_of_harmonic": 17, "four_phonon_percent_of_heat_carrying_phonons_scattering": 14, "tunnelling_percent_of_conductivity": 0}, "ground_state": {"method": "r²SCAN+rVV10", "program": "dft", "energy_above_hull_meV_per_atom": 88, "magnetic_order": "none"}, "notes_on_the_results": {"notes": ["The conductivity would be 20% higher without four-phonon scattering, and 2% lower in the relaxation-time approximation.", "Our own correction for the longest sound waves, which phono3py's mesh samples poorly, gives 12% of the conductivity.", "By the fitted force constants, the lowest optical mode at Γ is 56 cm⁻¹, moving the atoms mostly perpendicular to c, with 47% of its kinetic energy on Ga, 23% on In, 18% on P and 11% on As; and the lowest mode of the waves that double the cell, at q = (0, 1/2, 1), is 38 cm⁻¹, moving the atoms mostly perpendicular to c, with 64% of its kinetic energy on In and 35% on As. Under 40 cm⁻¹ the fit can be off by tens of cm⁻¹, and can hide a weak instability.", "A separate calculation of its harmonic spectrum, by frozen waves, found no imaginary mode at its own wavevectors.", "The remaining notes are on the crystal's structure and ground state.", "In r²SCAN+rVV10, a gap as narrow as this crystal's is often half the real one, or less."]}, "run_times": {"this_property": ["Drawing of randomly displaced supercells: 1 s on 4 vCPUs (AMD EPYC).", "r²SCAN+rVV10 single point, 150 runs: from 9 s (16 atoms, 54 k-points) to 73 s (32 atoms, 75 k-points) on 16 vCPUs (AMD EPYC), summing to 47 min.", "r²SCAN+rVV10 single point, 4 runs (16 atoms, 3×3×3 k-mesh): 16 to 20 s each on 4 vCPUs (AMD EPYC), summing to 74 s.", "r²SCAN DFPT permittivity and Born charges with their ground state (4 atoms, 500 k-points, further k-points of its own for the field's response): 92 s on 16 vCPUs (Intel Xeon).", "phono3py and FourPhonon, phonon Boltzmann transport with three-phonon scattering and randomly sampled four-phonon processes, after a fit of force constants to given forces (4 atoms, 3,249 three-phonon q-points): 2.0 min on 16 vCPUs (Intel Xeon).", "Together these used 14 vCPU-hours."]}}